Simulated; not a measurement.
{"what": "The least recoil energy that knocks H off a surface, as in sputtering and in the ion step of plasma atomic layer etching", "surface": "GaAs(110), with one OH on each top Ga and one H on each top As", "kick": "It's given to the H atom, along the outward normal.", "series": "Other records change the material, its ending, the modifier, its coverage, the kicked atoms or the angle.", "method": "Born–Oppenheimer molecular dynamics in plane-wave PAW DFT, with r²SCAN in VASP, a cutoff of 400 eV and no dipole correction. It has a shifted 2×2 mesh, Gaussian smearing of 0.08 eV, whose free energy it follows, and the PAW files As, Ga_d, H and O.", "search": "The kicked atoms are given one common velocity, and the rest start still, at 0 K. Velocity Verlet moves them on VASP's forces, with no thermostat and a time step that keeps each move under about 0.1 Å. As bonds stretch, the electrons are solved again from spin-polarised starts, and a lower state is taken. A trial near the threshold then goes back to about where that state became the lower. The energy that it still gains is added to the outward motion of the kicked atoms and their ligands. A trial ends once the leading atom has turned back, or has come clear, with whatever it carries, by 2.5 Å more than the covalent radii's sum and at least 4 Å, or by 0.8 Å less once it's over the whole slab and pulled by under 0.2 eV/Å. One that does neither in 1.6 ps or 700 steps, or that nears the slab's next image, counts as not leaving. One that is clear counts as leaving if it has energy to spare. That is its kinetic energy along the normal, less the binding that remains and the numerical drift of the total energy, of which a hot molecule, or one with atoms that weren't kicked, is charged only its rise's share. The binding comes from the slab and the fragment calculated apart, each neutral and as it stands. Kicks are tried until one that takes it off and one that doesn't lie within 6%. That assumes that a stronger kick never does less, which can fail where the atom runs into others or can take them with it. Where that seemed likely, a weaker kick was tried too.", "limits": "This is one site and one direction, and counts only the first flight. What leaves is taken to be neutral, and the electrons stay in their lowest state that was found. Their total spin is free to change, which a real flight may be too quick for, and would then cost more. There are no vibrations, which would spread the threshold, and no spin–orbit coupling, which would lower it for a heavy open-shell atom. It isn't the ion energy at which sputtering begins, since an ion passes on only part of its energy, and that has to be turned outwards.", "check_against_measurements": "Three thresholds in r²SCAN were checked against electron-beam damage. A threshold's largest part is the energy to free an atom, which was checked by 24 elements' cohesive energies, without zero-point or spin–orbit terms. In r²SCAN those are a mean of 0.36 eV (6%) off, and the differences between elements 0.51 eV (25%), of which 94% have the right sign. The three thresholds meet the marks that were set beforehand, and those differences miss theirs, of 20%. Neither check has a surface of this sort, so it's unchecked.", "slab": "Ga₃₀As₃₀H₂₄O₁₂, over 135 Å². The slab was cut from the bulk crystal, with 5 atomic layers and the same ending on its back. That and the lowest 2 atomic layers are held. The best arrangements from annealing with the learned potential PET-MAD-S were at most 0.01 eV lower in DFT. Its lattice is r²SCAN+rVV10's, from our DFT code. Its free atoms were relaxed in r²SCAN in VASP, to a largest force of 0.04 eV/Å.", "threshold_in_r²SCAN": {"eV": 6.03, "between_eV": [5.866, 6.189], "found": "as the middle of those two kicks, to within 2.7%", "the_H_leaves_just_above_it_as": "H", "ratio_to_the_frozen_removal_energy": 1.18, "note": "After a kick of 5.866 eV, H turns back, with any bonds to the slab stretched far or broken. It then still has 0.6 eV of sideways motion, and wasn't followed further, so it might bounce off, and a kick under this threshold remove it in the end."}, "the_kicked_atoms": {"about": "In r²SCAN, before the kick. Bonds are judged by distance, up to 1.25 times the covalent radii's sum, but none is counted between a compound's cations, and only one for an H on a non-metal. Bader's charges scatter by about 0.1 e between like atoms.", "kicked_mass_Da": 1.0, "depth_of_the_H_under_the_highest_atom_Å": 0.0, "bonds_to_the_rest_Å": {"H–O": [0.97]}, "Bader_charges_e": {"the_kicked_H": 0.64, "mean_of_the_atoms_that_hold_it": {"O": -1.27}}, "the_slab's_gap_on_these_k_points_eV": 2.63}, "frozen_removal_energy": {"about": "The energy to take the kicked atoms far away with every atom frozen, theirs and the slab's, as single points on the r²SCAN structure. The slab and the free atoms are each neutral, and each the lowest that a few starting spins led to. The other methods start from r²SCAN's electronic states, and only rVV10 has long-range dispersion. Nothing relaxes, so it's more than a desorption energy.", "eV": {"r²SCAN": 5.1, "r²SCAN+rVV10": 5.12, "PBEsol": 5.26, "RPBE": 4.89, "HSE06": 5.14}, "the_methods": "agree that it costs energy", "spread_eV": 0.37, "spread_%_of_r²SCAN's": 7.2, "moments_in_r²SCAN_μB": {"free H": 1, "the slab that is left": 1.0}}, "trials_in_r²SCAN": [{"kick_eV": 5.866, "outcome": "the H turned back, while still moving fast sideways", "after_fs": 23, "steps_calculated": 46, "highest_rise_Å": 1.75, "gained_by_changes_of_spin_state_eV": 0.03, "drift_of_the_total_energy_%_of_the_kick": 0.4}, {"kick_eV": 6.189, "outcome": "H leaves", "after_fs": 21, "steps_calculated": 47, "highest_rise_Å": 2.56, "kinetic_energy_along_the_normal_eV": 0.22, "binding_that_remains_eV": 0.02, "spare_eV": 0.17, "gained_by_changes_of_spin_state_eV": 0.04, "drift_of_the_total_energy_%_of_the_kick": 0.3}, {"kick_eV": 7.44, "outcome": "H leaves", "after_fs": 12, "steps_calculated": 39, "highest_rise_Å": 2.81, "kinetic_energy_along_the_normal_eV": 1.74, "binding_that_remains_eV": 0.02, "spare_eV": 1.69, "gained_by_changes_of_spin_state_eV": 0.02, "drift_of_the_total_energy_%_of_the_kick": 0.4}], "the_slowest_flight_that_left": {"about": "In r²SCAN, after the kick of 6.189 eV. The rise, the kinetic energy and the pull are along the normal, for the centre of mass of the kicked atoms with any ligands that hung on them, less any that have broken away. Their moment is that within the PAW spheres, which hold only part of it.", "columns": ["fs", "rise_Å", "kinetic_energy_eV", "the_cell's_potential_energy_eV", "pull_back_eV_per_Å", "moment_μB"], "rows": [[1.63, 0.53, 4.53, 1.57, 5.07, 0.0], [3.69, 1.03, 1.97, 3.69, 4.68, 0.0], [7.06, 1.52, 0.66, 4.7, 1.41, 0.31], [12.51, 2.01, 0.3, 5.07, 0.31, 0.37], [19.84, 2.51, 0.22, 5.23, 0.06, 0.38]], "hardest_pull_eV_per_Å": 5.26, "at_a_rise_of_Å": 0.71, "as_H_comes_clear": {"angle_from_the_normal_deg": 61, "kinetic_energy_of_its_sideways_motion_eV": 0.69, "kinetic_energy_of_the_slab_eV": 0.07, "largest_move_of_an_atom_of_the_slab_Å": 0.2}}, "least_energy_of_a_particle_that_could_give_the_kick": {"about": "By the kinematics of one elastic head-on collision, from the r²SCAN threshold. They hold only for one direct hit from behind the atom, as by an electron that has crossed a thin foil, and aren't thresholds for a plasma's ions.", "an_ion_eV": {"He": 9.38, "Ne": 33.3, "Ar": 62.8, "Kr": 128.0, "Xe": 199.0}, "an_electron_keV": 2.76}, "tests_of_the_method": {"The frozen removal energy in r²SCAN on a Γ-centred 3×3 mesh": {"eV": 5.1, "difference_eV": 0.0, "difference_%": 0.0}}, "structure": {"about": "In Å, with atoms counted from 0.", "cell": [[11.98, 0.0, 0.0], [0.0, 11.295, 0.0], [0.0, 0.0, 26.0]], "symbols": ["Ga", "Ga", "Ga", "Ga", "Ga", "Ga", "As", "As", "As", "As", "As", "As", "Ga", "Ga", "Ga", "Ga", "Ga", "Ga", "As", "As", "As", "As", "As", "As", "Ga", "Ga", "Ga", "Ga", "Ga", "Ga", "As", "As", "As", "As", "As", "As", "Ga", "Ga", "Ga", "Ga", "Ga", "Ga", "As", "As", "As", "As", "As", "As", "Ga", "Ga", "Ga", "Ga", "Ga", "Ga", "As", "As", "As", "As", "As", "As", "O", "H", "O", "H", "O", "H", "O", "H", "O", "H", "O", "H", "H", "H", "H", "H", "H", "H", "O", "H", "O", "H", "O", "H", "O", "H", "O", "H", "O", "H", "H", "H", "H", "H", "H", "H"], "positions": [[7.994, 11.256, 3.94], [7.993, 5.608, 3.94], [0.006, 11.257, 3.94], [0.007, 5.608, 3.942], [3.999, 11.257, 3.94], [4.0, 5.609, 3.94], [9.991, 1.36, 4.066], [9.991, 7.006, 4.065], [2.003, 1.36, 4.065], [2.004, 7.007, 4.065], [5.998, 1.359, 4.064], [5.997, 7.007, 4.065], [9.982, 2.848, 6.015], [9.983, 8.494, 6.014], [1.995, 2.848, 6.015], [1.995, 8.494, 6.015], [5.989, 2.847, 6.014], [5.989, 8.495, 6.014], [0.0, 4.254, 5.992], [-0.001, 9.901, 5.988], [3.993, 4.253, 5.988], [3.993, 9.901, 5.988], [7.986, 4.253, 5.988], [7.987, 9.9, 5.988], [0.0, 5.642, 8.012], [0.0, -0.006, 8.01], [3.993, 5.641, 8.01], [3.993, -0.006, 8.01], [7.986, 5.641, 8.01], [7.987, -0.007, 8.01], [1.997, 7.058, 7.994], [1.997, 1.411, 7.994], [5.99, 7.059, 7.994], [5.99, 1.411, 7.994], [9.983, 7.058, 7.994], [9.984, 1.41, 7.994], [1.998, 8.486, 9.972], [1.997, 2.838, 9.972], [5.991, 8.487, 9.972], [5.99, 2.838, 9.972], [9.984, 8.486, 9.972], [9.984, 2.838, 9.972], [3.994, 9.9, 10.023], [3.994, 4.252, 10.023], [7.988, 9.9, 10.023], [7.988, 4.251, 10.022], [0.001, 9.899, 10.022], [0.001, 4.252, 10.024], [3.997, 11.268, 12.081], [3.997, 5.62, 12.08], [7.99, 11.267, 12.08], [7.99, 5.618, 12.078], [0.003, 11.265, 12.079], [0.004, 5.618, 12.081], [5.996, 1.364, 11.939], [5.996, 7.011, 11.938], [9.989, 1.363, 11.938], [9.989, 7.01, 11.939], [2.002, 1.363, 11.939], [2.002, 7.012, 11.939], [3.87, 10.172, 13.53], [4.706, 10.087, 14.008], [3.868, 4.524, 13.529], [4.701, 4.445, 14.012], [7.857, 10.17, 13.528], [8.69, 10.083, 14.009], [7.857, 4.521, 13.526], [8.688, 4.442, 14.014], [11.852, 10.165, 13.525], [0.7, 10.095, 14.018], [11.857, 4.522, 13.529], [0.709, 4.449, 14.017], [6.024, 2.278, 13.136], [6.024, 7.923, 13.136], [10.017, 2.275, 13.136], [10.015, 7.921, 13.137], [2.026, 2.276, 13.137], [2.028, 7.924, 13.136], [7.857, 10.155, 2.505], [8.676, 10.107, 2.001], [7.853, 4.507, 2.505], [8.671, 4.458, 2.0], [11.848, 10.156, 2.504], [0.688, 10.106, 2.002], [11.853, 4.505, 2.507], [0.693, 4.458, 2.005], [3.858, 10.156, 2.504], [4.677, 10.106, 2.0], [3.862, 4.509, 2.504], [4.682, 4.457, 2.003], [10.014, 2.266, 2.864], [10.016, 7.911, 2.863], [2.028, 2.266, 2.864], [2.027, 7.912, 2.863], [6.022, 2.264, 2.863], [6.022, 7.912, 2.863]], "held_atoms": [0, 1, 2, 3, 4, 5, 6, 7, 8, 9, 10, 11, 12, 13, 14, 15, 16, 17, 18, 19, 20, 21, 22, 23, 78, 79, 80, 81, 82, 83, 84, 85, 86, 87, 88, 89, 90, 91, 92, 93, 94, 95], "kicked_atoms": [69], "direction_of_the_kick": [0, 0, 1], "moves_of_over_0.2_Å_by_the_end_of_the_trial_at_6.189_eV": {"O 68": [0.1, -0.03, 0.17], "H 69": [-2.02, 0.62, 2.56]}}, "run_times": ["r²SCAN relaxation in VASP (96 atoms): 1,461 s on 32 vCPUs (AMD EPYC).", "single point in VASP (r²SCAN), 6 runs (95 to 96 atoms): 416 to 1,402 s each on 32 vCPUs (AMD EPYC, Intel Xeon).", "single points of a free atom or molecule in VASP, in several spin states (r²SCAN) (1 atoms): 19 s on 16 vCPUs (Intel Xeon).", "a leg of a r²SCAN trajectory in VASP, 10 runs (96 atoms): 2,193 to 5,775 s each on 32 vCPUs (AMD EPYC, Intel Xeon).", "single points in VASP (r²SCAN, r²SCAN+rVV10, PBEsol, RPBE), 2 runs (95 to 96 atoms): 545 to 2,006 s each on 32 vCPUs (AMD EPYC).", "single points of a free atom or molecule in VASP, in several spin states (r²SCAN, r²SCAN+rVV10, PBEsol, RPBE) (1 atoms): 44 s on 16 vCPUs (Intel Xeon).", "r²SCAN single point in VASP, with Bader's charges by critic2 (96 atoms): 241 s on 32 vCPUs (AMD EPYC).", "single points in VASP (r²SCAN, HSE06), 2 runs (95 to 96 atoms): 4,390 to 6,881 s each on 32 vCPUs (AMD EPYC).", "single points of a free atom or molecule in VASP, in several spin states (r²SCAN, HSE06) (1 atoms): 64 s on 16 vCPUs (AMD EPYC)."]}